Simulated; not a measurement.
{"formula": "MnFe5Al6", "space_group": "Cmmm", "property": "phonon-limited electrical resistivity", "method": {"name": "Harmonic phonons and their coupling to each spin's electrons by linear response in PBEsol, without spin–orbit coupling, and then the Boltzmann equation with the spins held in the ground state's order, whose result our own script scales to the converged plasma energies", "program": "dft", "known_error": "It leaves out magnons and disorder of the spins, and in our tests it gave 0.24 to 0.79 times the measured resistivities of seven magnets that are ordered at 300 K, and Fe's current a polarisation of 21%, against 77% measured in a film (arXiv:2412.20531)."}, "notes": ["The mesh of phonons stands for a supercell 13 Å wide.", "The resistivity that is given without an axis is the inverse of the conductivity's mean over directions, any mean free path is a mean too, and each plasma energy a root mean square.", "Magnons and disorder of the spins are left out. They add to the resistivity and mix the two spins' currents, the more so the nearer the ordering temperature is, which isn't calculated here.", "A magnet's phonons are interpolated plainly, with no correction from the mesh for the Fermi surface, which can put λ a fifth or more off.", "These numbers are for spins that are held in order, which can itself make directions differ. If the real crystal orders only below 300 K, or not at all, then at 300 K its current isn't polarised, and any disordered moments may scatter more than the phonons do.", "It's in PBEsol since we don't run r²SCAN's linear response on magnets.", "The remaining notes are on the crystal's structure and ground state.", "A non-collinear magnetic order, of which none was calculated, may be lower.", "r²SCAN can give a metal moments that are too large, or that the real one lacks, and can choose the wrong order."], "caution": "Some of these results are doubtful; see the notes after them.", "structure": {"cell": {"a": 3.734, "b": 11.231, "c": 7.416}, "sites": [["Mn", "2a", 0, 0, 0], ["Fe", "2d", 0, 0, 0.5], ["Fe", "4i", 0, 0.3313, 0], ["Fe", "4j", 0, 0.3329, 0.5], ["Al", "4l", 0, 0.5, 0.2503], ["Al", "8n", 0, 0.1668, 0.2503]], "relaxed_in": "r²SCAN", "starting_structure": "a calculated one from the Alexandria database"}, "values": {"resistivity_300K_microohm_cm": 43, "resistivity_by_axis_300K_microohm_cm": {"a": 50, "b": 54, "c": 32}, "current_weighted_mean_free_path_300K_nm": 5.1, "currents_spin_polarisation_towards_the_majority_percent": 19, "largest_size_of_that_polarisation_along_any_direction_percent": 24, "carriers_by_spin": {"majority": {"plasma_energy_eV": 2.4, "states_at_fermi_level_per_eV_per_atom": 0.25, "electron_phonon_coupling_lambda": 0.39, "transport_electron_phonon_coupling": 0.4}, "minority": {"plasma_energy_eV": 2.0, "states_at_fermi_level_per_eV_per_atom": 0.28, "electron_phonon_coupling_lambda": 0.47, "transport_electron_phonon_coupling": 0.43}}}, "ground_state": {"method": "r²SCAN", "program": "dft", "energy_above_hull_meV_per_atom": 0, "magnetic_order": "ferrimagnetic"}, "notes_on_the_results": {"notes": ["The values aren't for the structure given, but for the one to which it relaxes again in PBEsol, where its volume is 4.8% smaller and its cell's proportions change by 4%. The moments within its atoms' spheres are 26% below the ground state's, and its net moment is 0.40 μB per formula unit, against the ground state's 0.47.", "The current is shared between the spins by Ziman's formula, as if only phonons scattered, and no collision flipped a spin. Its polarisation is then +19% in the mean over directions, and runs from +8% to +24% with the direction.", "Any mean free path isn't scaled to the converged plasma energies, and its convergence wasn't checked. With an eighth of the points on the mesh for the Fermi surface, the resistivity differs by up to 9%. For any spin that carries much of the current, the full mesh's density of states is within 3% of the converged one. The phonons' own mesh wasn't refined. At q = (0, 0, 0.5), q = (0, 1, 0.5) and q = (0.5, 0.5, 0) in the reciprocal axes of the cell that is given, where a distortion would double the primitive cell, the phonons are merely interpolated, so an instability there could be missed.", "The remaining notes are on the crystal's structure and ground state.", "The crystal's relaxation moved far from the starting structure."]}, "run_times": {"this_property": ["PBEsol single point (12 atoms, 72 k-points, spin-polarised): 7 s on 4 vCPUs (AMD EPYC).", "PBEsol single point (12 atoms, 600 k-points, spin-polarised): 21 s on 16 vCPUs (Intel Xeon).", "PBEsol relaxation (12 atoms, 240 k-points, spin-polarised, 7 steps): 11 s on 16 vCPUs (AMD EPYC).", "PBEsol DFPT electron–phonon coupling with its ground state and Boltzmann resistivity (12 atoms, 324 k-points, 12-point q-mesh, 2,592-point fine k- and q-mesh, spin-polarised): 56 min on 60 vCPUs (Intel Xeon).", "Together these used 56 vCPU-hours."]}}